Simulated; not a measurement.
{"formula": "Cu3In2GaSe6", "space_group": "C2", "property": "point defect", "of": {"defect": "In on Ga's site"}, "method": {"name": "DD-RSH-CAM supercell at one k-point, with the atoms held where r²SCAN left them after a search in PBEsol, and corrected for its size", "program": "VASP 6.6.1, with our DFT code for the band gap and the permittivities, and pydefect 0.10.1 for the correction"}, "notes": ["Charges from +2 to −2 were calculated, in a supercell of 72 atoms whose images lie 11.5 Å apart. There, at one mean-value k-point, away from Γ, VASP relaxed 13 defect structures with PBEsol, and then, with r²SCAN, the best at each charge that the defect held. A relaxation stops, often at its first step in the second functional, once it is predicted to gain under 4 meV more in the first or 8 meV in the second, and that gain is counted. One that runs out of steps may have up to 50 meV left. The size correction (after Kumagai and Oba) uses a static permittivity of 11.7 to 12.3 by axis, from our DFT code's perturbation theory with r²SCAN. That functional gives this crystal a direct gap of only 0.20 eV, so the permittivity is a rough one, from a coarse k-mesh that avoids the points of high symmetry.", "An electron that might trap itself beside it wasn't sought. Only the nearest neighbours are listed, so longer bonds may be left out.", "The remaining notes are on the crystal's structure and ground state.", "r²SCAN puts Cu's and Ag's filled d levels too high, so such a compound's gap is typically 0.6 to 1.1 eV too narrow, and can close."], "caution": "Some of these results are doubtful; see the notes after them.", "structure": {"cell": {"a": 8.107, "b": 11.491, "c": 12.828, "beta": 108.41}, "sites": [["Cu", "2a", 0, 0, 0], ["Cu", "2b", 0, 0.2508, 0.5], ["Cu", "4c", 0.1661, 0.502, 0.3288], ["Cu", "4c", 0.1717, 0.7517, 0.8412], ["In", "2a", 0, 0.501, 0], ["In", "2b", 0, 0.7516, 0.5], ["In", "4c", 0.1656, 1.0014, 0.3295], ["Ga", "4c", 0.1659, 0.2509, 0.8318], ["Se", "4c", 0.0745, 0.6287, 0.6802], ["Se", "4c", 0.0765, 0.8686, 0.1552], ["Se", "4c", 0.089, 0.3692, 0.1752], ["Se", "4c", 0.0968, 0.1321, 0.6652], ["Se", "4c", 0.2306, 0.3798, 0.4897], ["Se", "4c", 0.2326, 0.1303, -0.0034]], "relaxed_in": "r²SCAN", "starting_structure": "a calculated one from the Materials Project"}, "values": {"host_band_gap_eV": 1.38, "stable_charges": [0], "transition_levels": []}, "ground_state": {"method": "r²SCAN", "program": "our DFT code", "energy_above_hull_meV_per_atom": 4, "magnetic_order": "none"}, "notes_on_the_results": {"notes": ["Those differ slightly, which adds to the error of any difference between the runs, and can by itself fail a check.", "VASP then ran DD-RSH-CAM on one of the defect's structures and on the perfect cell, with the atoms held. Those are the states that were stable in r²SCAN or might become so, and the hybrid hasn't tested any other charge. The valence-band top is the perfect cell's highest level, moved by r²SCAN's step from its k-point to the true top, and the gap of 1.4 eV is DD-RSH-CAM's by our DFT code. DD-RSH-CAM's share of exact exchange falls from 100% at short range to 9% at long range, which is the inverse of the crystal's electronic permittivity, and is half way between at 0.4 Å. In our tests DD-RSH-CAM gives Cu₂O its measured gap, but makes those of CuCl, CuBr and CuI 0.5 to 0.8 eV too wide.", "The defect is neutral at every Fermi level, with no level found in the gap. No positive state was found to be stable in the gap. No negative state was found to be stable in the gap.", "Counting from the valence-band top, the study from r²SCAN's energies, in HSE06's gap of 1.0 eV, has no level in the gap.", "At a charge of 0, it has 4 Se at 2.61 Å, where Ga had 4 Se at 2.45 Å."], "on_the_method": {"known_error": "This sort of defect wasn't checked systematically, but donors' levels deeper than 0.1 eV were 0.4 eV from measured ones on average, and anion vacancies' 0.2 eV."}}, "run_times": {"this_property": ["Our DFT code, r²SCAN DFPT permittivity and Born charges with their ground state (24 atoms, 75 k-points, 768-point k-mesh for the field's response in a reduced basis): 36 min on 32 vCPUs (AMD EPYC).", "Our DFT code, r²SCAN DFPT permittivity and Born charges with their ground state (24 atoms, 18 k-points): 20 min on 16 vCPUs (AMD EPYC).", "Our DFT code, r²SCAN DFPT permittivity and Born charges with their ground state (24 atoms, 288 k-points, further k-points of its own for the field's response): 16 min on 16 vCPUs (AMD EPYC).", "Our DFT code, RPA@r²SCAN dielectric matrix at one q-point with its ground state (24 atoms, 2 k-points, 2,365 empty bands, 100 eV screening cutoff): 2.5 min on 16 vCPUs (AMD EPYC).", "Our DFT code, DD-RSH-CAM single point (24 atoms, 30 k-points): 9.4 min on 32 vCPUs (AMD EPYC).", "Our DFT code, r²SCAN single point (24 atoms, 18 k-points): 31 s on 4 vCPUs (AMD EPYC).", "Our DFT code, HSE06 single point, 2 runs (24 atoms, 30 k-points): 5.0 to 5.2 min each on 32 vCPUs (AMD EPYC).", "Our DFT code, HSE06 single point with band energies (24 atoms, 30 k-points, bands at 5 k-points): 8.4 min on 32 vCPUs (AMD EPYC).", "Our DFT code, r²SCAN single point with band energies (24 atoms, 45 k-points, bands at 4 k-points): 22 s on 16 vCPUs (AMD EPYC).", "Our DFT code, r²SCAN DFPT Γ-point phonons with their ground state (24 atoms, 18 k-points): 3.8 min on 16 vCPUs (AMD EPYC).", "pydefect, finite-size charge corrections, 11 runs: 3 to 4 s each on 4 vCPUs (AMD EPYC), summing to 35 s.", "Its runs, timed or not, include those on the perfect crystal, and the semilocal search for the defect's structures."]}}